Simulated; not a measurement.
{"formula": "C14H10BrNS", "space_group": "P-1", "property": "effective masses", "method": {"name": "r²SCAN+rVV10 without spin–orbit coupling or phonons, as the bare bands' conductivity masses, averaged over each edge's carriers at 300 K", "program": "The DFT code and BoltzTraP2 26.3.1", "known_error": "We have no test on crystals of molecules or on bands as narrow as its electrons', whose masses depend strongly on the functional, and whose real carriers often hop as small polarons."}, "notes": ["A carrier's mass is the harmonic mean over directions.", "The distance to the next band is the least at one k-point, among the states within 0.1 eV of the edge.", "Coordinates of k are in the reciprocal axes of the conventional cell.", "The remaining notes are on the crystal's structure and ground state.", "In a crystal of molecules, the gap in r²SCAN+rVV10 was typically 35 to 45% narrower than by G₀W₀ in our tests."], "values": {"electron_mass_mₑ": 3.2, "electron_masses_by_direction_mₑ": {"at 20° from a": 2.0, "at 20° from b": 3.2, "normal to the ab plane": 9.1}, "electron_density_of_states_mass_mₑ": 4.0, "effective_density_of_conduction_states_at_300_K_per_cm3": 2e+20, "conduction_bottom_at": "Γ", "distance_to_the_next_conduction_band_eV": 0.07, "hole_mass_mₑ": 2.8, "hole_masses_by_direction_mₑ": {"at 18° from [1−11]": 1.6, "at 18° from b": 2.8, "at 27° from [10−1]": 11}, "hole_density_of_states_mass_mₑ": 3.2, "effective_density_of_valence_states_at_300_K_per_cm3": 1.5e+20, "valence_top_at": "zone-boundary point k = (0, 0, 0.5)", "distance_to_the_next_valence_band_eV": 0.0}, "structure": {"cell": {"a": 6.589, "b": 9.152, "c": 9.743, "alpha": 82.27, "beta": 84.64, "gamma": 89.63}, "sites": [["C", "2i", 0.009, 0.1232, 0.2388], ["C", "2i", 0.0092, 0.2136, 0.4578], ["C", "2i", 0.1127, 0.1886, 0.3324], ["C", "2i", 0.1949, 0.8242, 0.5097], ["C", "2i", 0.196, 0.9156, 0.7319], ["C", "2i", 0.2757, 0.4082, 0.9311], ["C", "2i", 0.2857, 0.5141, 0.8147], ["C", "2i", 0.2964, 0.8876, 0.606], ["C", "2i", 0.3094, 0.9806, 0.8375], ["C", "2i", 0.3724, 0.8616, 0.9458], ["C", "2i", 0.3707, 0.5593, 0.2599], ["C", "2i", 0.3814, 0.6662, 0.1435], ["C", "2i", 0.4427, 0.3158, 0.9524], ["C", "2i", 0.4604, 0.5295, 0.7201], ["H", "2i", 0.0927, 0.1044, 0.1416], ["H", "2i", 0.142, 0.3952, 1.0056], ["H", "2i", 0.1573, 0.5863, 0.7957], ["H", "2i", 0.2136, 0.061, 0.886], ["H", "2i", 0.2709, 0.2202, 0.3053], ["H", "2i", 0.2744, 0.8036, 0.4117], ["H", "2i", 0.2355, 0.5453, 0.3329], ["H", "2i", 0.4473, 0.0377, 0.7871], ["H", "2i", 0.4572, 0.9144, 0.583], ["H", "2i", 0.4641, 0.612, 0.6292], ["N", "2i", 0.4534, 0.2045, 0.0618], ["S", "2i", 0.2018, 0.7948, 0.0891], ["Br", "2i", 0.151, 0.3047, 0.5856]], "relaxed_in": "r²SCAN+rVV10", "starting_structure": "a measured one from the Crystallography Open Database"}, "ground_state": {"method": "r²SCAN+rVV10", "program": "dft", "energy_above_hull_meV_per_atom": 225, "magnetic_order": "none"}, "run_times": {"this_property": ["r²SCAN+rVV10 single point with band energies, 6 runs (54 atoms, 18 k-points): from 7 s (bands at 1 k-point) to 43 s (bands at 320 k-points) on 16 vCPUs (AMD EPYC), summing to 3.0 min.", "BoltzTraP2, band interpolation and Boltzmann transport (54 atoms, 7 bands, 572 irreducible k-points): 5 s on 4 vCPUs (AMD EPYC).", "Together these used 48 vCPU-minutes."]}}